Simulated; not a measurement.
{"material": "Li4RhH4", "space_group": "I4/m (87)", "method": "Plane-wave PAW DFT in our DFT code, on a perfect, fully ordered crystal, which may really be disordered, or stable only at another pressure or temperature. The main method, r²SCAN, relaxed it at 0 K within its space group, and searched its primitive cell for a lower electronic or magnetic state. Its Fermi surface is in r²SCAN, PBEsol, LAK (the meta-GGA of Lebeda, Aschebrock and Kümmel), HSE06 and r²SCAN with spin–orbit coupling, all from that structure and any moments, with no further search. Spin–orbit coupling is left out unless it's named. The interpolated bands were cut into sheets at a row of energies, for a thermal mean at 295 K, and Chambers's formula was summed over the electrons' semiclassical orbits on them, without magnetic breakdown. Except in any section on phonons, the scattering isn't calculated. Every state is assumed to have either the same mean free path λ or the same relaxation time, whose size then cancels from the weak-field Hall coefficient.", "definitions": "The Hall tensor R is that of E = (R B) × J, and is negative for electrons. Its mean is a third of its trace. The Hall density is 1/|eR|, from that mean, and counts the carriers only for a single round pocket. ρλ is the resistivity times an equal path, and its mean is that of the mean conductivity. The Hall mobility is the size of the mean R over the mean resistivity, so in an anisotropic metal it mixes directions. It's left out where the anisotropy is extreme, or puts it above the mobility for every choice of axes. The ballistic conductance is per area of the named plane. x lies along a, y in the plane of a and b, and z at right angles to both.", "tests": "Our tests, as shares of a Hall tensor's largest component (or of 0.5e-10 m³/C, if that is more), for assumed scattering: in the main method, finer meshes and sheets moved about 4,000 metals' tensors at 0 K by a median 0.3%, about one in 100 by over 10%, and the worst by 56%. Our own sum over the triangles stands in for the orbits where the usual sheets failed, where ρλ differs over tenfold between directions, or where the tensors at 0 and 295 K lie very far apart. In PBEsol, VASP with BoltzTraP2 repeated 131 cells of up to 8 atoms within a median 2.5% for equal paths and 5% for equal times, though a tenth were over about 20% off, and the worst 73%. The finer settings moved the mean transverse magnetoresistance at 100 T nm by a median 0.3% of itself and up to 20%, where it's over 0.001%. HSE06's k-mesh is twice as coarse as the others', and neither it nor the phonons' meshes were tested.", "lab_check": "Our Hall coefficients missed their lab check, which was fixed beforehand for equal paths. In 15 nonmagnetic compounds at room temperature, two of them silicides and none an aluminide, the main method's differed from the measured ones by a median 59%, with one sign wrong, and 5 of 14 elements' signs were wrong too. For equal times the compounds' differed by 57%, with no sign wrong. With the phonons' own scattering they differed by 39%, with no sign wrong, in the 14 that gave a value. Most of the measurements are of films or were read off figures, and three doubtful ones were left out. Other studies of three of our worst misses, which we looked for only afterwards, differ from those used by up to tenfold and lie nearer to ours, so these figures may overstate our errors up to twofold.", "doubts": ["Some of these results are doubtful; see the notes after them."], "with_the_phonons'_scattering": "Its phonons weren't calculated, so its stability is unchecked too.", "Hall_coefficient_at_295_K_for_assumed_scattering_1e-10_m3_C": {"r²SCAN": {"equal_mean_free_paths": {"field along a": -0.481, "field along c": -9.01, "mean": -3.32}, "equal_relaxation_times": {"field along a": 0.263, "field along c": -7.5, "mean": -2.32}}, "PBEsol": {"equal_mean_free_paths": {"field along a": -0.413, "field along c": -8.0, "mean": -2.94}, "equal_relaxation_times": {"field along a": -0.006, "field along c": -6.79, "mean": -2.27}}, "LAK": {"equal_mean_free_paths": {"field along a": -0.527, "field along c": -9.76, "mean": -3.6}, "equal_relaxation_times": {"field along a": 0.405, "field along c": -7.97, "mean": -2.39}}, "HSE06": {"equal_mean_free_paths": {"field along a": -0.554, "field along c": -9.97, "mean": -3.69}, "equal_relaxation_times": {"field along a": 0.352, "field along c": -8.19, "mean": -2.5}}, "r²SCAN with spin–orbit coupling": {"equal_mean_free_paths": {"field along a": -0.47, "field along c": -9.06, "mean": -3.33}, "equal_relaxation_times": {"field along a": 0.29, "field along c": -7.55, "mean": -2.32}}}, "its_mean_for_equal_paths": {"sign": "All 5 methods with a value have it negative, though they share that assumption.", "range_across_methods_1e-10_m3_C": 0.75, "as_percent_of_their_mean_size": 22.0}, "from_that_mean": {"r²SCAN": {"sign": "as of electrons", "Hall_density_1e22_per_cm3": 1.88, "Hall_density_per_atom": 0.166, "Hall_mobility_for_each_nm_of_path_cm2_V_s": 1.63}, "PBEsol": {"sign": "as of electrons", "Hall_density_1e22_per_cm3": 2.12, "Hall_density_per_atom": 0.188, "Hall_mobility_for_each_nm_of_path_cm2_V_s": 1.49}, "LAK": {"sign": "as of electrons", "Hall_density_1e22_per_cm3": 1.73, "Hall_density_per_atom": 0.153, "Hall_mobility_for_each_nm_of_path_cm2_V_s": 1.73}, "HSE06": {"sign": "as of electrons", "Hall_density_1e22_per_cm3": 1.69, "Hall_density_per_atom": 0.149, "Hall_mobility_for_each_nm_of_path_cm2_V_s": 1.74}, "r²SCAN with spin–orbit coupling": {"sign": "as of electrons", "Hall_density_1e22_per_cm3": 1.87, "Hall_density_per_atom": 0.166, "Hall_mobility_for_each_nm_of_path_cm2_V_s": 1.63}}, "by_band_in_r²SCAN_for_equal_paths": {"about": "The bands near the Fermi level, upwards in energy, but for those with next to no part. Two that a screw axis sticks together on a face of the zone count as one.", "bands": [{"percent_of_the_conductivity": 74.5, "part_of_the_mean_Hall_coefficient_1e-10_m3_C": -0.08}, {"percent_of_the_conductivity": 25.5, "part_of_the_mean_Hall_coefficient_1e-10_m3_C": -3.24}]}, "magnetoresistance": {"about": "The rise of the resistivity in a field, in % and to no finer than 0.001, for equal paths. It depends only on the field times the path. A mean is over fields and currents along x, y and z. These values have no lab check.", "transverse_mean": {"r²SCAN": {"100 T nm": 0.26, "1000 T nm": 11.0}, "PBEsol": {"100 T nm": 0.28, "1000 T nm": 12.0}, "LAK": {"100 T nm": 0.25, "1000 T nm": 11.0}, "HSE06": {"100 T nm": 0.25, "1000 T nm": 11.0}, "r²SCAN with spin–orbit coupling": {"100 T nm": 0.24, "1000 T nm": 11.0}}, "longitudinal_mean": {"r²SCAN": {"100 T nm": 0.14, "1000 T nm": 6.2}, "PBEsol": {"100 T nm": 0.17, "1000 T nm": 6.7}, "LAK": {"100 T nm": 0.14, "1000 T nm": 6.0}, "HSE06": {"100 T nm": 0.13, "1000 T nm": 6.1}, "r²SCAN with spin–orbit coupling": {"100 T nm": 0.13, "1000 T nm": 6.1}}, "in_r²SCAN_at_100_T_nm": {"field along x": {"current along x": 0.16, "current along y": 0.3, "current along z": 0.24}, "field along y": {"current along x": 0.3, "current along y": 0.16, "current along z": 0.24}, "field along z": {"current along x": 0.23, "current along y": 0.23, "current along z": 0.099}}}, "Fermi_surface": {"r²SCAN": {"rho_lambda_1e-16_ohm_m2": {"along a": 25.2, "along c": 14.8, "mean": 20.4}, "mean_speed_1e5_m_s": 6.73, "ballistic_conductance_1e15_S_m2": {"(001)": 0.422, "(100)": 0.32, "(110)": 0.31, "(101)": 0.418, "(111)": 0.404}}, "PBEsol": {"rho_lambda_1e-16_ohm_m2": {"along a": 23.2, "along c": 15.2, "mean": 19.7}, "mean_speed_1e5_m_s": 6.39, "ballistic_conductance_1e15_S_m2": {"(001)": 0.421, "(100)": 0.341, "(110)": 0.331, "(101)": 0.422, "(111)": 0.411}}, "LAK": {"rho_lambda_1e-16_ohm_m2": {"along a": 26.5, "along c": 14.6, "mean": 20.9}, "mean_speed_1e5_m_s": 6.75, "ballistic_conductance_1e15_S_m2": {"(001)": 0.422, "(100)": 0.305, "(110)": 0.298, "(101)": 0.416, "(111)": 0.399}}, "HSE06": {"rho_lambda_1e-16_ohm_m2": {"along a": 27.2, "along c": 14.7, "mean": 21.2}, "mean_speed_1e5_m_s": 7.53, "ballistic_conductance_1e15_S_m2": {"(001)": 0.422, "(100)": 0.299, "(110)": 0.294, "(101)": 0.411, "(111)": 0.394}}, "r²SCAN with spin–orbit coupling": {"rho_lambda_1e-16_ohm_m2": {"along a": 25.2, "along c": 14.9, "mean": 20.5}, "mean_speed_1e5_m_s": 6.71, "ballistic_conductance_1e15_S_m2": {"(001)": 0.421, "(100)": 0.319, "(110)": 0.31, "(101)": 0.417, "(111)": 0.403}}}, "at_0_K": {"Hall_coefficient_1e-10_m3_C": {"r²SCAN": {"equal_mean_free_paths": {"field along a": -0.48, "field along c": -9.01, "mean": -3.32}, "equal_relaxation_times": {"field along a": 0.269, "field along c": -7.52, "mean": -2.33}}}, "largest_change_of_a_component_with_finer_meshes_and_sheets_in_r²SCAN": {"equal_mean_free_paths": {"1e-10_m3_C": 0.014, "percent_of_the_largest_component": 0.2}, "equal_relaxation_times": {"1e-10_m3_C": 0.014, "percent_of_the_largest_component": 0.2}}}, "copper_calculated_likewise": {"Hall_coefficient_at_295_K_1e-10_m3_C": {"with_the_phonons'_scattering": {"r²SCAN": -0.399, "PBEsol": -0.389, "RPBE": -0.477}, "equal_mean_free_paths": {"r²SCAN": -0.357, "PBEsol": -0.358, "LAK": -0.35, "HSE06": -0.375}, "equal_relaxation_times": {"r²SCAN": -0.452, "PBEsol": -0.453, "LAK": -0.444, "HSE06": -0.472}}, "transverse_magnetoresistance_at_100_T_nm_percent": {"r²SCAN": 0.027, "PBEsol": 0.027, "LAK": 0.027, "HSE06": 0.028}}, "structure_in_r²SCAN": {"conventional_cell": {"lengths_A": [6.2494, 6.2494, 4.076], "angles_deg": [90.0, 90.0, 90.0]}, "primitive_vectors_A": [[-3.1247, 3.1247, 2.038], [3.1247, -3.1247, 2.038], [3.1247, 3.1247, -2.038]], "fractional_sites": [["Li", 0.3854, 0.2202, 0.6056], ["Li", 0.6146, 0.7798, 0.3944], ["Li", 0.2202, 0.6146, 0.8348], ["Li", 0.7798, 0.3854, 0.1652], ["Rh", 0.0, 0.0, 0.0], ["H", 0.7358, 0.0653, 0.8012], ["H", 0.2642, 0.9347, 0.1988], ["H", 0.0653, 0.2642, 0.3295], ["H", 0.9347, 0.7358, 0.6705]]}, "notes_on_the_results": {"doubts": ["For a field along at least one axis, the Hall coefficient's sign depends on the scattering."]}, "run_times": ["r²SCAN relaxation of the crystal, with a search for lower electronic states, in our DFT code (9 atoms): 284 s on 32 vCPUs (AMD EPYC).", "r²SCAN Fermi sheets at 295 K, with their orbits in a magnetic field, in our DFT code (9 atoms): 182 s on 16 vCPUs (Intel Xeon).", "r²SCAN Fermi sheets at 0 K, with their orbits in a magnetic field, in our DFT code, 2 runs (9 atoms): 41 to 115 s each on 16 vCPUs (Intel Xeon).", "PBEsol Fermi sheets at 295 K, with their orbits in a magnetic field, in our DFT code (9 atoms): 38 s on 16 vCPUs (AMD EPYC).", "LAK Fermi sheets at 295 K, with their orbits in a magnetic field, in our DFT code (9 atoms): 72 s on 16 vCPUs (Intel Xeon).", "HSE06 Fermi sheets at 295 K, with their orbits in a magnetic field, in our DFT code (9 atoms): 163 s on 16 vCPUs (Intel Xeon).", "r²SCAN with spin–orbit coupling Fermi sheets at 295 K, with their orbits in a magnetic field, in our DFT code (9 atoms): 74 s on 16 vCPUs (Intel Xeon)."]}